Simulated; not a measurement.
{"formula": "Ba3Sn", "space_group": "P6_3/m", "property": "relaxed structure and formation energy", "method": {"name": "r²SCAN", "program": "dft", "known_error": "On alloys and other crystals with few anions or none in our tests, it missed measured formation enthalpies by 0.05 eV per atom and volumes by 1.5% on average. Its competing phases and elements may have used any of our builds. Put on one zero, their energies agreed within 0.13 meV per atom in nine of ten, but about one magnetic run in fifty ended in another state."}, "notes": ["A learned potential took the relaxation's first steps, and DFT finished it. No distortion of lower symmetry was looked for, except any that an order of spins or orbitals brings, so the crystal may be unstable against one.", "The values with spin–orbit coupling rest on a further run, with no atom moved. All the others leave it out.", "The hull is built from a list of measured and predicted phases of these elements, in the same method. Most of those were relaxed by a learned potential and then loosely by DFT, which in a few left the potential's cell as it was.", "The states at the Fermi level are averaged over about 0.1 eV.", "The formation energy is relative to bcc Ba and grey Sn.", "r²SCAN puts grey tin, the reference for Sn, about 0.1 eV per atom too far below white tin, the metal (against the real difference in Mehl et al., arXiv:2010.07168). So a metal's formation energy can be about 0.1 eV too high for each Sn atom, as our fit to measured intermetallics also finds, with a wide scatter. That changes its energy above the hull only where elemental Sn is a competing phase."], "caution": "Some of these results are doubtful; see the notes after them.", "values": {"formation_energy_eV_per_atom": -0.517, "energy_above_hull_meV_per_atom": 60, "cohesive_energy_eV_per_atom": 2.86, "band_gap_eV": 0.0, "states_at_fermi_level_per_eV_per_atom": 0.57, "unenhanced_sommerfeld_coefficient_mJ_per_K2_per_mol_of_atoms": 1.34, "density_g_per_cm3": 4.79, "volume_Å3_per_atom": 46.02, "magnetic_order": "none", "formation_energy_with_spin_orbit_eV_per_atom": -0.518, "band_gap_with_spin_orbit_eV": 0.0, "states_at_fermi_level_with_spin_orbit_per_eV_per_atom": 0.57, "dimensions_of_bonding": 3, "is_polar": false, "nearest_neighbours_Å": {"Ba–Sn": 3.56}, "neighbours": {"Ba": "3 Sn (1 at 3.56 and 2 at 3.82 Å) and 6 Ba (2 at 3.98 and 4 at 4.06 Å)", "Sn": "9 Ba (3 at 3.56 and 6 at 3.82 Å)"}, "lowest_mixture_of_other_formulas": [{"formula": "Ba2Sn", "space_group": "Pnma", "share_of_atoms": 0.75, "formation_energy_eV_per_atom": -0.769, "structure_is_from": "the Materials Project"}, {"formula": "Ba", "share_of_atoms": 0.25}], "energy_above_that_mixture_meV_per_atom": 60}, "structure": {"cell": {"a": 8.345, "c": 6.105}, "sites": [["Ba", "6h", 0.3609, 0.1059, 0.25], ["Sn", "2c", "1/3", "2/3", 0.25]], "relaxed_in": "r²SCAN", "before_relaxation": {"source": "a guess, made by putting other elements into another crystal's structure, and relaxing or resizing it with learned potentials", "space_group": "P6_3/m", "cell": {"a": 8.863, "c": 5.692}, "sites": [["Ba", "6h", 0.372, 0.0901, 0.25], ["Sn", "2c", "1/3", "2/3", 0.25]]}}, "notes_on_the_results": {"notes": ["Learned potentials relaxed some other structures of this formula and put them higher, and DFT didn't calculate them, so one may still be lower.", "No moments survive from a start with parallel spins."]}, "run_times": {"relaxation_and_ground_state": ["The learned potential PET-MAD, first guess at the structure, which DFT may not use (8 atoms): 15 s on 4 vCPUs (AMD EPYC).", "r²SCAN single point, 3 runs (8 atoms): from 11 s (150 k-points, light settings) to 19 s (36 k-points, spin-polarised) on 4 vCPUs (AMD EPYC), summing to 46 s.", "r²SCAN relaxation, 3 runs (8 atoms): from 11 s (175 k-points, 9 steps) to 18 s (150 k-points, 6 steps) on 16 vCPUs, summing to 40 s.", "r²SCAN single point with band energies (8 atoms, 175 k-points, bands at 96 k-points): 8 s on 16 vCPUs (AMD EPYC).", "r²SCAN single point with density of states (8 atoms, 80 k-points, 640-point k-mesh for the density of states): 9 s on 16 vCPUs (AMD EPYC).", "r²SCAN+SOC single point with density of states (8 atoms, 80 k-points, 640-point k-mesh for the density of states): 24 s on 16 vCPUs (AMD EPYC).", "Together these used 26 vCPU-minutes."]}}